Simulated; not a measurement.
{"formula": "NiCo3F8", "space_group": "P1", "property": "phonon spectrum", "method": {"name": "harmonic phonons by finite displacements in r²SCAN+U", "program": "The DFT code for the forces and phonopy 4.13 for the interpolation, with our own scripts for the force constants and sums", "known_error": "In our tests of r²SCAN on magnetic insulators, mostly with a U, the highest optical frequency at Γ, without any longitudinal shift, was typically 1% from the measured one and at worst 35% (17 crystals), and the entropy, which lacks the spins' part, up to 22% too low (4)."}, "notes": ["The force constants are from frozen waves at 8 distinct wavevectors, on a superlattice that is at least 8 Å across.", "The LO–TO splitting is from Born charges and ε∞ found by perturbation theory with PBEsol+U, on the crystal as relaxed in PBEsol+U, with a U of 3.32 eV on Co and 6.2 eV on Ni, so the longitudinal modes and the highest frequency are less sure than the rest.", "The optical frequencies at Γ are without the shift of the longitudinal modes.", "The sums over the modes are given whether or not the crystal survives to each temperature, and leave out anharmonicity, thermal expansion and the spins' part.", "An instability between the calculated wavevectors could be missed, as could a weak one to a uniform strain.", "The Debye temperature is that of a Debye spectrum with the same mean frequency, and can lie far from the usual one, which rests on the sound waves.", "The dispersion's lines are in the reciprocal axes of the conventional cell, and run from Γ up to the wave that doubles the primitive cell. A point with * is interpolated, which is least sure for the lowest branches, and can make a real mode imaginary. At ζ = 0 the longitudinal modes have their shift for that direction. On a superlattice under 10 Å across, a low mode with * can be off by half or more, as one was in our test of HfVGe. Here the interpolation may well make the lowest modes too soft.", "Wavevectors q are in the reciprocal axes of the conventional cell.", "The remaining notes are on the crystal's structure and ground state.", "In our tests on five chlorides and bromides, the gap in r²SCAN with a U was up to 1.5 eV too narrow. We have tested no fluoride, whose gap may be several eV too narrow.", "r²SCAN+U can choose the wrong magnetic order, or give one to a crystal that really has none.", "With a U, an order of the d orbitals can distort a crystal far more than it really does."], "caution": "Some of these results are doubtful; see the notes after them.", "structure": {"cell": {"a": 4.025, "b": 6.686, "c": 6.687, "alpha": 72.41, "beta": 89.86, "gamma": 72.83}, "sites": [["Ni", "1a", 0, 0, 0], ["Co", "1a", 0.5892, 0.8041, 0.3954], ["Co", "1a", 0.6883, 0.6162, 0.9946], ["Co", "1a", 0.8983, 0.1908, 0.4], ["F", "1a", 0.0602, 0.8771, 0.3334], ["F", "1a", 0.1554, 0.6859, 0.9923], ["F", "1a", 0.4315, 0.1265, 0.4021], ["F", "1a", 0.5308, 0.9387, 0.0479], ["F", "1a", 0.6702, 0.6783, 0.6936], ["F", "1a", 0.7383, 0.5279, 0.3181], ["F", "1a", 0.8569, 0.2787, 0.0727], ["F", "1a", 0.9381, 0.1282, 0.7022]], "relaxed_in": "r²SCAN+U (U = 2.4 eV on Ni and 2.3 eV on Co)", "starting_structure": "a calculated one from the Alexandria database"}, "values": {"has_imaginary_modes": false, "highest_frequency_cm-1": 647, "optical_frequencies_at_gamma_cm-1": [82, 87, 101, 111, 117, 127, 131, 138, 148, 175, 180, 189, 196, 219, 220, 230, 265, 271, 292, 303, 310, 328, 334, 341, 354, 361, 377, 407, 428, 443, 468, 577, 587], "highest_longitudinal_frequency_at_gamma_cm-1": 646, "frequencies_at_zone_boundary_cm-1": {"q = (0, 1/2, 0)": [23, 60, 67, 78, 102, 107, 113, 130, 139, 144, 145, 156, 158, 182, 185, 198, 202, 204, 237, 256, 276, 283, 294, 307, 329, 338, 356, 361, 377, 402, 407, 429, 478, 493, 580, 597], "q = (0, 0, 1/2)": [34, 39, 69, 84, 93, 109, 113, 119, 131, 134, 145, 152, 177, 185, 191, 201, 206, 230, 235, 242, 276, 278, 292, 306, 324, 340, 351, 357, 377, 408, 424, 426, 435, 483, 575, 647], "q = (0, 1/2, 1/2)": [46, 67, 80, 91, 108, 110, 118, 121, 138, 145, 156, 159, 160, 183, 190, 197, 203, 211, 219, 240, 266, 274, 287, 303, 334, 343, 354, 364, 379, 403, 408, 428, 439, 509, 592, 617], "q = (1/2, 1/2, 0)": [59, 76, 82, 93, 102, 109, 119, 134, 147, 148, 189, 193, 199, 204, 210, 224, 232, 237, 242, 250, 264, 271, 289, 294, 305, 323, 331, 332, 395, 401, 413, 456, 473, 481, 578, 587], "q = (1/2, 0, 0)": [61, 78, 84, 87, 103, 108, 117, 133, 147, 152, 187, 197, 198, 204, 218, 221, 228, 236, 243, 253, 256, 276, 290, 293, 303, 322, 327, 336, 392, 398, 415, 459, 472, 481, 578, 586], "q = (1/2, 0, 1/2)": [67, 74, 91, 104, 109, 120, 133, 139, 148, 159, 187, 192, 201, 206, 210, 217, 226, 232, 237, 244, 256, 260, 288, 297, 299, 320, 329, 337, 390, 406, 423, 442, 451, 496, 587, 597], "q = (1/2, 1/2, 1/2)": [68, 72, 95, 103, 107, 123, 127, 141, 149, 159, 188, 191, 201, 205, 208, 221, 227, 229, 234, 242, 256, 263, 286, 297, 301, 322, 329, 337, 393, 409, 419, 440, 452, 496, 587, 597]}, "dispersion_cm-1": {"(ζ, 0, 0)": {"ζ = 0": [0, 0, 0, 82, 87, 101, 112, 119, 127, 134, 139, 148, 180, 184, 196, 197, 219, 221, 231, 265, 271, 292, 303, 310, 329, 334, 341, 357, 375, 404, 427, 438, 468, 489, 578, 588], "ζ = 1/4*": [37, 45, 81, 98, 103, 109, 116, 126, 131, 140, 158, 185, 197, 199, 205, 213, 218, 226, 235, 255, 265, 277, 291, 301, 312, 325, 334, 347, 393, 404, 407, 457, 471, 485, 578, 588], "ζ = 1/2": [61, 78, 84, 87, 103, 108, 117, 133, 147, 152, 187, 197, 198, 204, 218, 221, 228, 236, 243, 253, 256, 276, 290, 293, 303, 322, 327, 336, 392, 398, 415, 459, 472, 481, 578, 586]}, "(0, ζ, 0)": {"ζ = 0": [0, 0, 0, 82, 87, 109, 112, 118, 128, 131, 139, 148, 176, 182, 189, 196, 219, 226, 231, 265, 274, 302, 305, 314, 331, 337, 345, 356, 377, 392, 407, 428, 467, 497, 580, 594], "ζ = 1/4*": [15, 32, 68, 80, 82, 113, 118, 121, 130, 134, 140, 151, 165, 184, 190, 194, 210, 227, 231, 254, 274, 293, 300, 311, 330, 338, 353, 357, 377, 397, 407, 429, 472, 495, 580, 596], "ζ = 1/2": [23, 60, 67, 78, 102, 107, 113, 130, 139, 144, 145, 156, 158, 182, 185, 198, 202, 204, 237, 256, 276, 283, 294, 307, 329, 338, 356, 361, 377, 402, 407, 429, 478, 493, 580, 597]}, "(0, 0, ζ)": {"ζ = 0": [0, 0, 0, 82, 87, 101, 111, 117, 127, 131, 139, 148, 176, 185, 189, 196, 220, 223, 235, 265, 272, 297, 303, 312, 332, 336, 350, 358, 376, 396, 407, 428, 443, 469, 581, 646], "ζ = 1/4*": [22, 24, 76, 84, 92, 99, 109, 114, 120, 132, 140, 148, 176, 185, 189, 197, 220, 231, 239, 257, 267, 285, 301, 306, 324, 339, 351, 358, 377, 408, 416, 427, 435, 477, 578, 646], "ζ = 1/2": [34, 39, 69, 84, 93, 109, 113, 119, 131, 134, 145, 152, 177, 185, 191, 201, 206, 230, 235, 242, 276, 278, 292, 306, 324, 340, 351, 357, 377, 408, 424, 426, 435, 483, 575, 647]}}, "density_of_states": {"bin_width_cm-1": 40, "percent_of_modes": [1, 5, 12, 11, 9, 13, 9, 8, 8, 4, 6, 5, 3, 0, 4, 1, 0]}, "mean_frequency_cm-1": 259, "mean_frequency_by_element_cm-1": {"Ni": 228, "Co": 211, "F": 281}, "debye_temperature_of_the_mean_frequency_K": 498, "widest_gap_cm-1": 65, "branch_groups": [{"branches": 34, "range_cm-1": [0, 510], "kinetic_energy_percent": {"F": 65, "Co": 26}}, {"branches": 2, "range_cm-1": [575, 647], "kinetic_energy_percent": {"F": 89}}], "zero_point_energy_meV_per_atom": 48.2, "vibrational_free_energy_meV_per_atom": {"50 K": 48, "100 K": 46, "200 K": 33, "298 K": 11, "600 K": -97, "1000 K": -296}, "vibrational_entropy_J_per_K_mol_atoms": {"50 K": 2.1, "100 K": 7.2, "200 K": 17.5, "298 K": 25.5, "600 K": 41.5, "1000 K": 53.9}, "isochoric_heat_capacity_J_per_K_mol_atoms": {"50 K": 4.3, "100 K": 11.0, "200 K": 18.5, "298 K": 21.4, "600 K": 24.0, "1000 K": 24.6}, "isochoric_specific_heat_at_298_K_J_per_g_K": 0.664, "mean_on_site_force_constant_N_per_m": {"Ni": 225, "Co": 197, "F": 114}, "rms_displacement_along_one_axis_at_298_K_Å": null, "rms_displacement_along_one_axis_at_0_K_Å": null, "rms_displacement_by_axis_at_298_K_Å": null}, "ground_state": {"method": "r²SCAN+U", "program": "dft", "energy_above_hull_meV_per_atom": 109, "magnetic_order": "antiferromagnetic"}, "notes_on_the_results": {"notes": ["No mode is imaginary at the wavevectors that were calculated. Between them the interpolation dips to 6i cm⁻¹ in a few modes, which is probably its own error.", "The zone's boundary is listed only where a wave doubles the cell. The softest mode there has 45% of its kinetic energy on Co, 39% on F and 16% on Ni, and moves the atoms mostly along a.", "The displacements are unsettled and may be far off, and the sums at 50 to 200 K are less sure than the rest, since they rest on the longest waves, which the interpolation makes too soft.", "The forces are those of its calculated antiferromagnetic order at 0 K.", "Its d or f orbitals are ordered, and how its modes split depends on which of their states the search found.", "The remaining notes are on the crystal's structure and ground state.", "The crystal's structure is within 0.1 Å of space group Cm.", "The crystal's relaxation began in space group Cm with 12 atoms in the primitive cell, and didn't keep that symmetry."]}, "run_times": {"this_property": ["r²SCAN+U single point, 325 runs (spin-polarised): from 22 s (24 atoms, 48 k-points) to 2.4 min (48 atoms, 24 k-points) on 16 vCPUs (Intel Xeon), summing to 6.6 h.", "PBEsol+U single point, 3 runs (24 atoms, spin-polarised): from 24 s (36 k-points) to 2.7 min (140 k-points) on 16 vCPUs (Intel Xeon), summing to 3.7 min.", "PBEsol+U single point, 2 runs (24 atoms, 18 k-points, spin-polarised, light settings): 23 to 66 s each on 4 vCPUs (Intel Xeon).", "PBEsol+U search for the lowest filling of the orbitals, 2 runs (24 atoms, 12 k-points, spin-polarised, light settings): 4.5 to 5.2 min each on 4 vCPUs (Intel Xeon).", "PBEsol+U relaxation (24 atoms, 36 k-points, spin-polarised, 11 steps): 91 s on 16 vCPUs (Intel Xeon).", "PBEsol+U single point with band energies, 2 runs (24 atoms, 140 k-points, spin-polarised): 54 s (bands at 22 k-points) and 2.3 min (bands at 141 k-points) on 16 vCPUs (Intel Xeon).", "PBEsol+U DFPT permittivity and Born charges with their ground state (24 atoms, 36 k-points, spin-polarised): 23 min on 16 vCPUs (Intel Xeon).", "phonopy, phonon spectrum and thermal properties from given force constants (12 atoms): 16 s on 4 vCPUs (Intel Xeon).", "phonopy, phonon density of states from given force constants (12 atoms): 7 s on 4 vCPUs (Intel Xeon).", "phonopy, phonon dispersion from given force constants (12 atoms): 1 s on 4 vCPUs (Intel Xeon).", "Together these used 115 vCPU-hours."]}}